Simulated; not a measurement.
{"formula": "Sr2TaMoO6", "space_group": "I4/m", "property": "magnetic ground state among collinear orders", "method": {"name": "r²SCAN+U (U = 2.7 eV on Mo)", "program": "dft", "known_error": "On oxides and halides with a U in our tests, it told rightly whether a magnet has a net moment or is an antiferromagnet in 158 of 184, missed measured ordered moments by 0.3 μB on average, and gave an order to 10 of 11 that really have none. Its competing phases and elements may have used one too. Put on one zero, their energies agreed within 0.13 meV per atom in nine of ten, but about one magnetic run in fifty ended in another state."}, "notes": ["The moments are spins alone, and a site's is that within a sphere whose radius is about 0.4 of its atom's shortest bond. That holds only a third to three quarters of a 4d or 5d ion's spin.", "The values with spin–orbit coupling rest on a further run, with no atom moved and the spins started along c. All the others leave it out.", "The gap in r²SCAN+U may be too narrow, but a U on Mo or W can also open a gap in a crystal that is really a metal."], "caution": "Some of these results are doubtful; see the notes after them.", "values": {"magnetic_order": "antiferromagnetic", "kind_of_order_is_decided_in_this_method": true, "net_moment_μB_per_formula_unit": 0.0, "site_moments_μB": {"Mo": [1.66, -1.66]}, "with_spin_orbit": {"sizes_of_spin_moments_μB": {"Mo": 1.65}}, "without_it_on_the_same_k_points": {"sizes_of_spin_moments_μB": {"Mo": 1.66}}, "list_of_orders": [{"order": "the ground state's order (spins opposed in none of the Mo–Mo pairs at 5.67 Å and all at 5.73 Å)", "energy_meV_per_magnetic_atom": -46}, {"order": "spins opposed in all of the Mo–Mo pairs at 5.67 Å and half at 5.73 Å", "energy_meV_per_magnetic_atom": -36}, {"order": "spins opposed in half of the Mo–Mo pairs at 5.67 Å and half at 5.73 Å", "energy_meV_per_magnetic_atom": -33}, {"order": "parallel spins", "energy_meV_per_magnetic_atom": 0}]}, "structure": {"cell": {"a": 5.674, "c": 8.161}, "sites": [["Sr", "4d", 0, 0.5, 0.25], ["Ta", "2a", 0, 0, 0], ["Mo", "2b", 0, 0, 0.5], ["O", "4e", 0, 0, 0.2428], ["O", "8h", 0.194, 0.2902, 0]], "relaxed_in": "r²SCAN+U (U = 2.7 eV on Mo)", "starting_structure": "a calculated one, made by putting other elements into a structure from the Materials Project or the Crystallography Open Database and relaxing it with the learned potential PET-OMat"}, "ground_state": {"method": "r²SCAN+U", "program": "dft", "energy_above_hull_meV_per_atom": 0}, "notes_on_the_results": {"notes": ["By their coarse meshes of k-points, the list's energies can be several meV off.", "The lowest calculated mixture of competing phases rests on the fitted energy of Mo, with which that metal's compounds are usually off by 0.1 eV for each of its atoms, and seldom by over 0.3. Alloys and other metal-rich compounds of Mo are left out in r²SCAN+U, and one of them might lower the mixture.", "Spins are parallel out to 5.67 Å, and opposed in all of the Mo–Mo pairs at 5.72 Å and in none at 8.02 Å. The spins form alternating (001) layers, 4.1 Å apart.", "This is the lowest state found from five collinear starts. The list's distances and energies, per Mo, are from rougher runs with fewer k-points, on the structure relaxed from parallel spins. With the two compared states relaxed and with the full k-points, this state lies 47 meV per Mo below parallel spins. The list leaves out the state without moments, which lies at +2292."]}}